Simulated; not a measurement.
{"material": "amorphous SiO₂/largely crystalline HfO₂ with an oxide layer of 75% Ga and 25% Te", "family": "dipole layers between amorphous silica and largely crystalline hafnia", "design": {"dopant": "Te", "codopant": "Ga", "share": 75}, "added_cations_1e14_per_cm2": {"Ga": 5.44, "Te": 1.81}, "method": "Learned potentials made this structure. NEP89 quenched the two films, and PET-MAD relaxed them, and then, with every mass set to 25 u, melted the middle of the stack at 5000 K, held it at 3200 K for 4.5 ps, cooled it to 1400 K in 9 ps and then to 100 K, and relaxed it. r²SCAN at 500 eV (PAW, Γ point, dipole correction) then relaxed it for up to 12 steps, towards 0.12 eV/Å. Atoms tagged 0 stayed where the potentials put them, and those tagged 2 moved as one body. The undoped stacks' and crystalline oxides' values were calculated beforehand in the DFT code, with the same PAW files. A threshold shift is the vacuum step of a blank, which is the same stack with a layer of HfO₂, less this stack's.", "check_against_measurements": "This method missed its check: for six elements, differences between mean shifts were 0.32 V off, where 0.25 was allowed and predicting no change gives 0.44. That supports a large change's direction, and not its size. The other quantities are unchecked. No measured shift was compared for Ga. No measured shift was compared for Te.", "limits": "There is no silicon channel, gate metal or fixed charge, and the layer was put at the interface by hand. The potentials have no explicit long-range electrostatics. PET-MAD's energies favour large dipoles more than r²SCAN's do, so it probably exaggerates differences between layers. The slab's free faces can set its gap. The melt's height is fixed by an assumed volume for each oxide, which the added thickness mostly repeats.", "note": "This is one small glass. Its step scatters from glass to glass by 0.6 to 1.2 V, depending on the layer, so only the mean of many is a prediction. A state's shares are as the DFT code divides it among the atoms, and another division would give other shares.", "zero_of_the_shifts": "The blank only adds HfO₂ to HfO₂, which should shift nothing, yet its vacuum step lies 0.26 ± 0.05 V from that of the stack with no layer, for an unknown cause. So the zero of these shifts is unsure by about that much, and those from the blank were mostly more negative than the measured ones. This layer's mean shift is negative from the blank and positive from the stack with no layer, so the calculation doesn't show which way it moves a threshold.", "threshold_shift_of_all_cells_V": {"mean": -0.071, "standard_error": 0.067, "cells": 128, "mean_from_the_stack_with_no_layer": 0.193}, "r2SCAN": {"vacuum_step_hafnia_less_silica_eV": -0.776, "slab_gap_eV": 3.372, "highest_filled_state_shares": {"O": 0.95, "Si": 0.0, "Hf": 0.05, "Ga": 0.01, "Te": 0.0}, "lowest_empty_state_shares": {"O": 0.47, "Si": 0.03, "Hf": 0.0, "Ga": 0.14, "Te": 0.36}, "threshold_shift_V": -0.326, "largest_force_left_eV_per_angstrom": 0.111, "dopants": {"Ga": {"effective_coordination_number": 3.79, "oxygen_bond_angstrom": 1.856, "share_of_its_oxygens_on_Si": 0.32, "share_of_its_oxygens_on_Hf": 0.55}, "Te": {"effective_coordination_number": 3.45, "oxygen_bond_angstrom": 1.935, "share_of_its_oxygens_on_Si": 0.14, "share_of_its_oxygens_on_Hf": 0.43}}, "Si_O_Si_bridges": 44, "oxygens_on_one_Si": 8, "O_O_bonds": 0}, "structure_from_the_learned_potentials": {"cell_angstrom": [10.5, 10.5, 29.0], "elements": "O Si O Si O O Si Si O Si O Si O O O O Si O O O O Si Si O O O Si O O O O O Si O O O O Si O O O O Si O O Si Si Si O O O Si O O Si O O O O O O Si Si O O O O O Si Si Si Si O O O O O Hf O Hf O Hf O O O O Hf O O O Hf O O O Hf Hf O O O O O Hf O O O Hf O O O O O Hf Hf Hf Hf Hf Hf O O Hf O O O O Hf Hf O Hf O O Hf O Hf O O O O Hf Hf Hf O O O O O Ga Ga Ga O O O Ga O O Te O O O Ga O O Te O Ga O", "tags": "110001111000001110101000011001101010100010010100000011001001111111111100121211121111221212211211111221221222122112122122212212122222111122121211111111111111111111111", "positions_angstrom": [[1.85, 0.661, 9.862], [6.147, 1.139, 10.326], [5.775, 4.204, 5.573], [0.482, 7.724, 6.216], [7.397, 4.171, 7.583], [2.951, 3.583, 9.95], [4.377, 8.319, 11.711], [2.081, 6.491, 12.82], [6.451, 1.314, 11.914], [7.151, 4.893, 6.136], [1.87, 5.605, 8.452], [2.647, 4.184, 8.462], [4.549, 8.046, 6.474], [10.038, 4.964, 7.448], [6.901, 2.409, 9.641], [6.899, 5.328, 10.645], [6.393, 6.671, 9.864], [0.224, 9.252, 5.672], [7.708, 7.631, 9.651], [6.677, 8.81, 7.587], [4.537, 1.412, 10.167], [1.114, 0.074, 6.124], [10.056, 5.0, 5.816], [2.691, 8.866, 8.377], [0.391, 0.531, 7.493], [1.157, 5.545, 11.888], [3.667, 2.551, 10.973], [0.072, 7.45, 7.792], [1.223, 1.496, 5.343], [10.176, 5.56, 9.885], [2.618, 10.431, 13.842], [8.544, 4.627, 5.312], [2.284, 9.542, 9.812], [0.797, 4.043, 5.336], [2.637, 1.955, 12.101], [3.434, 2.932, 5.627], [6.721, 10.216, 9.802], [5.918, 7.465, 7.105], [4.088, 4.281, 7.726], [10.306, 6.548, 5.334], [9.439, 3.554, 16.123], [8.363, 1.619, 7.678], [0.286, 5.98, 8.472], [0.533, 3.053, 10.863], [2.669, 10.062, 6.178], [7.652, 4.963, 12.064], [9.507, 0.617, 8.3], [7.537, 9.067, 8.933], [5.611, 6.534, 8.397], [2.092, 7.518, 6.164], [8.942, 9.605, 8.405], [4.738, 3.371, 6.53], [0.577, 0.557, 12.162], [9.782, 1.086, 9.836], [7.131, 2.637, 8.067], [1.788, 3.089, 7.59], [9.179, 4.474, 11.94], [5.706, 2.26, 7.3], [6.842, 6.506, 6.168], [6.974, 3.78, 12.932], [5.488, 7.56, 10.842], [0.623, 1.424, 10.66], [5.878, 2.621, 12.778], [2.46, 5.603, 14.053], [4.725, 3.35, 11.898], [3.392, 7.095, 12.1], [5.089, 9.099, 12.949], [1.017, 8.74, 10.435], [1.789, 1.18, 13.27], [0.063, 4.612, 11.148], [1.808, 2.898, 5.952], [3.081, 8.616, 6.812], [2.022, 2.761, 19.84], [1.963, 9.046, 23.684], [7.577, 10.448, 14.073], [5.463, 9.044, 23.68], [8.955, 7.949, 20.018], [0.077, 6.675, 19.509], [8.884, 5.411, 19.984], [3.714, 2.647, 23.246], [8.803, 9.652, 16.359], [3.876, 1.857, 19.589], [9.897, 7.716, 17.785], [9.532, 7.398, 14.769], [3.716, 4.116, 21.855], [7.215, 4.115, 21.864], [3.452, 5.752, 15.778], [1.972, 6.603, 23.628], [4.01, 8.481, 18.478], [0.213, 4.119, 21.868], [7.213, 2.642, 23.251], [3.7, 0.488, 17.952], [5.523, 0.21, 19.877], [8.963, 6.602, 23.636], [3.52, 6.818, 19.536], [0.334, 1.525, 19.464], [9.105, 2.706, 19.309], [1.706, 7.99, 19.414], [1.956, 5.494, 20.031], [1.967, 3.795, 23.676], [7.217, 1.39, 21.664], [5.435, 9.814, 18.056], [3.722, 6.644, 21.67], [0.206, 1.393, 21.67], [1.409, 9.072, 16.225], [5.466, 5.234, 22.152], [0.211, 9.365, 21.87], [7.216, 6.643, 21.673], [7.206, 5.426, 17.932], [3.712, 9.364, 21.863], [8.961, 3.794, 23.684], [8.836, 4.151, 17.893], [2.035, 4.146, 18.287], [3.715, 7.896, 23.257], [2.128, 9.612, 18.295], [0.213, 7.898, 23.264], [8.963, 5.235, 22.16], [7.017, 2.913, 17.769], [5.465, 1.351, 23.616], [7.214, 7.895, 23.26], [3.712, 1.39, 21.664], [8.908, 0.29, 20.071], [7.216, 9.362, 21.866], [5.465, 6.6, 23.63], [8.816, 9.365, 18.615], [0.212, 2.647, 23.254], [3.132, 5.945, 17.797], [5.464, 10.478, 22.147], [0.215, 6.645, 21.678], [8.961, 9.046, 23.688], [1.962, 10.482, 22.153], [5.461, 3.792, 23.677], [7.261, 6.662, 19.542], [5.914, 10.283, 15.97], [5.598, 2.755, 20.064], [0.9, 2.414, 17.661], [1.962, 1.355, 23.621], [8.962, 10.482, 22.154], [7.226, 1.774, 19.559], [1.966, 5.235, 22.154], [1.334, 7.958, 13.3], [8.96, 1.352, 23.627], [7.349, 0.359, 18.002], [5.374, 5.988, 19.925], [0.167, 5.124, 18.173], [5.667, 4.153, 17.534], [2.478, 8.835, 14.711], [0.673, 3.051, 15.854], [5.162, 4.882, 15.952], [0.184, 10.327, 18.296], [4.02, 3.442, 18.219], [0.331, 9.012, 12.067], [1.048, 2.06, 14.356], [3.558, 9.385, 10.808], [8.044, 7.982, 13.753], [7.631, 6.304, 12.972], [9.07, 8.663, 12.318], [3.706, 7.713, 15.335], [10.22, 8.377, 16.141], [2.045, 4.238, 16.216], [5.386, 1.828, 14.1], [7.681, 0.66, 15.899], [6.876, 8.371, 18.485], [5.689, 0.021, 13.884], [2.049, 0.225, 19.994]]}, "structure_after_r2SCAN": {"cell_angstrom": [10.5, 10.5, 29.0], "elements": "O Si O Si O O Si Si O Si O Si O O O O Si O O O O Si Si O O O Si O O O O O Si O O O O Si O O O O Si O O Si Si Si O O O Si O O Si O O O O O O Si Si O O O O O Si Si Si Si O O O O O Hf O Hf O Hf O O O O Hf O O O Hf O O O Hf Hf O O O O O Hf O O O Hf O O O O O Hf Hf Hf Hf Hf Hf O O Hf O O O O Hf Hf O Hf O O Hf O Hf O O O O Hf Hf Hf O O O O O Ga Ga Ga O O O Ga O O Te O O O Ga O O Te O Ga O", "tags": "110001111000001110101000011001101010100010010100000011001001111111111100121211121111221212211211111221221222122112122122212212122222111122121211111111111111111111111", "positions_angstrom": [[1.85, 0.69, 9.835], [6.16, 1.161, 10.339], [5.775, 4.204, 5.573], [0.482, 7.724, 6.216], [7.397, 4.171, 7.583], [2.948, 3.584, 9.944], [4.267, 8.305, 11.678], [1.984, 6.512, 12.748], [6.489, 1.378, 11.907], [7.151, 4.893, 6.136], [1.87, 5.605, 8.452], [2.647, 4.184, 8.462], [4.549, 8.046, 6.474], [10.038, 4.964, 7.448], [6.902, 2.43, 9.635], [6.813, 5.326, 10.656], [6.352, 6.683, 9.885], [0.224, 9.252, 5.672], [7.673, 7.637, 9.669], [6.677, 8.81, 7.587], [4.544, 1.417, 10.184], [1.114, 0.074, 6.124], [10.056, 5.0, 5.816], [2.691, 8.866, 8.377], [0.391, 0.531, 7.493], [0.96, 5.551, 11.944], [3.656, 2.554, 10.974], [0.072, 7.45, 7.792], [1.223, 1.496, 5.343], [10.14, 5.561, 9.865], [2.53, 10.493, 13.896], [8.544, 4.627, 5.312], [2.266, 9.569, 9.789], [0.797, 4.043, 5.336], [2.606, 1.965, 12.095], [3.434, 2.932, 5.627], [6.73, 10.237, 9.794], [5.918, 7.465, 7.105], [4.088, 4.281, 7.726], [10.306, 6.548, 5.334], [9.161, 3.568, 16.094], [8.363, 1.619, 7.678], [0.286, 5.98, 8.472], [0.551, 3.064, 10.816], [2.669, 10.062, 6.178], [7.606, 4.933, 12.049], [9.507, 0.617, 8.3], [7.537, 9.067, 8.933], [5.611, 6.534, 8.397], [2.092, 7.518, 6.164], [8.942, 9.605, 8.405], [4.738, 3.371, 6.53], [0.556, 0.585, 12.144], [9.782, 1.084, 9.829], [7.131, 2.637, 8.067], [1.788, 3.089, 7.59], [9.056, 4.278, 11.793], [5.706, 2.26, 7.3], [6.842, 6.506, 6.168], [6.88, 3.838, 13.001], [5.467, 7.58, 10.885], [0.623, 1.438, 10.644], [5.839, 2.626, 12.785], [2.499, 5.637, 13.936], [4.701, 3.364, 11.892], [3.218, 7.086, 11.88], [4.857, 9.045, 12.996], [0.993, 8.776, 10.397], [1.722, 1.244, 13.278], [-0.027, 4.577, 11.118], [1.808, 2.898, 5.952], [3.081, 8.616, 6.812], [1.679, 2.874, 19.824], [1.628, 9.165, 23.662], [7.289, 10.372, 14.139], [5.128, 9.163, 23.657], [8.634, 8.036, 19.992], [-0.248, 6.768, 19.478], [8.561, 5.504, 19.958], [3.379, 2.766, 23.224], [8.514, 9.797, 16.407], [3.531, 1.941, 19.565], [9.58, 7.813, 17.743], [9.348, 7.716, 14.648], [3.381, 4.235, 21.833], [6.881, 4.234, 21.842], [3.205, 5.785, 15.783], [1.637, 6.722, 23.606], [3.684, 8.572, 18.504], [-0.122, 4.238, 21.845], [6.878, 2.761, 23.228], [3.382, 0.569, 17.928], [5.2, 0.311, 19.86], [8.628, 6.721, 23.613], [3.188, 6.905, 19.523], [0.016, 1.62, 19.443], [8.802, 2.798, 19.262], [1.374, 8.079, 19.378], [1.616, 5.594, 20.005], [1.632, 3.914, 23.653], [6.882, 1.509, 21.642], [5.101, 9.886, 18.059], [3.387, 6.764, 21.647], [-0.129, 1.512, 21.647], [1.137, 9.214, 16.201], [5.131, 5.353, 22.13], [-0.124, 9.484, 21.848], [6.881, 6.762, 21.651], [6.904, 5.501, 17.91], [3.377, 9.484, 21.841], [8.626, 3.913, 23.661], [8.537, 4.227, 17.846], [1.709, 4.244, 18.264], [3.38, 8.015, 23.234], [1.812, 9.704, 18.285], [-0.122, 8.017, 23.241], [8.628, 5.354, 22.137], [6.716, 2.98, 17.743], [5.13, 1.47, 23.594], [6.879, 8.014, 23.238], [3.377, 1.509, 21.642], [8.564, 0.395, 20.045], [6.881, 9.481, 21.843], [5.13, 6.72, 23.607], [8.483, 9.456, 18.615], [-0.123, 2.766, 23.232], [2.842, 6.009, 17.797], [5.13, 10.597, 22.124], [-0.119, 6.764, 21.656], [8.626, 9.165, 23.666], [1.627, 10.601, 22.13], [5.126, 3.912, 23.654], [6.933, 6.74, 19.516], [5.569, 10.352, 15.97], [5.265, 2.851, 20.004], [0.639, 2.474, 17.623], [1.627, 1.474, 23.598], [8.627, 10.601, 22.131], [6.902, 1.872, 19.538], [1.632, 5.354, 22.131], [1.261, 7.988, 13.255], [8.625, 1.471, 23.604], [7.005, 0.448, 17.97], [5.047, 6.061, 19.906], [-0.159, 5.218, 18.136], [5.355, 4.207, 17.575], [2.263, 8.887, 14.748], [0.408, 3.093, 15.825], [4.894, 4.907, 15.973], [-0.133, 10.415, 18.296], [3.677, 3.505, 18.181], [0.289, 9.057, 12.015], [0.928, 2.135, 14.319], [3.545, 9.43, 10.769], [7.913, 8.096, 13.511], [7.865, 6.297, 12.876], [9.004, 8.847, 12.175], [3.443, 7.773, 15.451], [9.929, 8.566, 16.145], [1.706, 4.37, 16.166], [5.251, 1.81, 14.052], [7.346, 0.733, 15.906], [6.549, 8.457, 18.48], [5.379, -0.035, 13.978], [1.742, 0.338, 19.969]]}, "run_times": ["melt and quench of 2 cells with the learned potential PET-MAD, 64 runs (165 atoms): 2,039 to 6,008 s each on 4 vCPUs (AMD EPYC, Intel Xeon).", "r²SCAN relaxation, 128 runs (165 atoms): 120 to 684 s each on 16 vCPUs (AMD EPYC, Intel Xeon).", "HSE06 single point, 4 runs (165 atoms): 611 to 783 s each on 16 vCPUs (AMD EPYC)."]}